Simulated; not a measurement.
{"formula": "CaCrO4", "space_group": "I4_1/a", "property": "spin–orbit splittings at the band edges", "method": {"name": "r²SCAN with spin–orbit coupling", "program": "dft", "known_error": "In our tests on 11 semiconductors with no atom heavier than tellurium, r²SCAN's split-off energies were typically 5% under the measured ones (in Carrier and Wei, arXiv:cond-mat/0403409), while its gaps are usually too narrow, and its spin splittings have had only one test against measurement (Sakano et al., arXiv:1205.3005)."}, "notes": ["The bands, and so the gap, were made self-consistent with spin–orbit coupling, with no atom moved.", "The crystal has an inversion, which with time reversal keeps every level twofold, so no band's spins are split.", "Coordinates of k are in the reciprocal axes of the conventional cell.", "The remaining notes are on the crystal's structure and ground state.", "The gap in r²SCAN is typically 20 to 30% too narrow, by our tests."], "structure": {"origin_choice": 2, "cell": {"a": 5.034, "c": 11.662}, "sites": [["Ca", "4a", 0, 0.25, 0.125], ["Cr", "4b", 0, 0.25, 0.625], ["O", "16f", 0.1232, 0.0064, 0.7025]], "relaxed_in": "r²SCAN", "starting_structure": "a calculated one from the Open Quantum Materials Database"}, "values": {"r²SCAN_gap_without_the_coupling_eV": 2.45, "r²SCAN_gap_with_the_coupling_eV": 2.45, "valence_top_at": "near k = (0.17, 0.11, 0.02)", "conduction_bottom_at": "Γ", "valence_spin_splitting_meV": 0, "valence_spin_splitting_coefficient_α_eV_Å": 0, "conduction_spin_splitting_meV": 0, "conduction_spin_splitting_coefficient_α_eV_Å": 0}, "ground_state": {"method": "r²SCAN", "program": "dft", "energy_above_hull_meV_per_atom": 27, "magnetic_order": "none"}, "notes_on_the_results": {"notes": ["Without the coupling, neither edge is a threefold level that lies clear of the other bands, so no split-off energy is given.", "The remaining notes are on the crystal's structure and ground state.", "The crystal lies 27 meV per atom above another structure of this formula, a measured one (COD 1010939) in space group I4_1/amd."]}, "run_times": {"this_property": ["r²SCAN+SOC single point with band energies (12 atoms, 75 k-points, with a search for the band edges over many further k-points): 11 s on 16 vCPUs (AMD EPYC)."]}}